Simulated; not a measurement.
{"formula": "MnSi2O5", "space_group": "C2/c", "property": "relaxed structure and formation energy", "method": {"name": "r²SCAN+U (U = 1.7 eV on Mn)", "program": "dft", "known_error": "On oxides and halides with a U in our tests, it missed measured formation enthalpies by 0.03 eV per atom and volumes by 1% on average. Its competing phases and elements may have used any of our builds. Put on one zero, their energies agreed within 0.13 meV per atom in nine of ten, but about one magnetic run in fifty ended in another state."}, "notes": ["A learned potential took the relaxation's first steps, and DFT finished it. No distortion of lower symmetry was looked for, except any that an order of spins or orbitals brings, so the crystal may be unstable against one.", "The hull is built from a list of measured and predicted phases of these elements, in the same method. Most of those were relaxed by a learned potential and then loosely by DFT, which in a few left the potential's cell as it was.", "The energies of the metals with a U, and of O₂, F₂ and Cl₂, each have a shift that is fitted to measured formation enthalpies.", "A label such as Si1 counts that element's sites, in the structure's order.", "The measured crystal that matches it was made under high pressure, and may be only metastable at normal pressure.", "The formation energy is relative to Mn's fitted energy, diamond Si and O₂'s fitted energy.", "Our list of phases has no other structure of this formula, so none was compared.", "In our tests on oxides of divalent Mn or Ni, the gap in r²SCAN with a U was mostly too narrow, by up to 1.8 eV.", "r²SCAN+U can choose the wrong magnetic order, or give one to a crystal that really has none."], "structure": {"cell": {"a": 6.36, "b": 8.152, "c": 6.598, "beta": 114.64}, "sites": [["Mn", "4e", 0, 0.32, 0.25], ["Si", "4a", 0, 0, 0], ["Si", "4e", 0, 0.6758, 0.25], ["O", "4e", 0, 0.0649, 0.25], ["O", "8f", 0.0892, 0.2081, 0.6006], ["O", "8f", 0.1986, 0.4496, 0.9062]], "relaxed_in": "r²SCAN+U (U = 1.7 eV on Mn)", "before_relaxation": {"source": "a measured one from the Crystallography Open Database", "space_group": "C2/c", "cell": {"a": 6.332, "b": 8.161, "c": 6.583, "beta": 114.46}, "sites": [["Mn", "4e", 0, 0.3205, 0.25], ["Si", "4a", 0, 0, 0], ["Si", "4e", 0, 0.6766, 0.25], ["O", "4e", 0, 0.0649, 0.25], ["O", "8f", 0.0919, 0.2076, 0.6018], ["O", "8f", 0.1979, 0.4482, 0.9087]]}}, "values": {"formation_energy_eV_per_atom": -2.791, "energy_above_hull_meV_per_atom": 73, "band_gap_eV": 4.33, "gap_is_direct": false, "least_direct_gap_eV": 4.41, "density_g_per_cm3": 4.08, "volume_Å3_per_atom": 9.72, "magnetic_order": "antiferromagnetic", "kind_of_order_is_decided_in_this_method": true, "net_moment_μB_per_formula_unit": 0.0, "dimensions_of_bonding": 3, "is_polar": false, "nearest_neighbours_Å": {"Si–O": 1.62, "Mn–O": 2.08}, "neighbours": {"Mn": "7 O at 2.08 to 2.39 Å", "Si1": "6 O (2 at 1.73, 2 at 1.80 and 2 at 1.82 Å) [SiO₆ octahedron, angles 87 to 93°]", "Si2": "4 O (2 at 1.62 and 2 at 1.63 Å) [SiO₄ tetrahedron, angles 102 to 112°]", "O1": "2 Si at 1.73 Å (144° apart) and 1 Mn at 2.08 Å", "O2": "2 Si at 1.63 and 1.82 Å (129° apart) and 2 Mn at 2.33 and 2.39 Å", "O3": "2 Si at 1.62 and 1.80 Å (143° apart) and 1 Mn at 2.26 Å"}, "shortest_distances_of_other_pairs_Å": {"Mn–Si": 2.9, "Si–Si": 3.12, "Mn–Mn": 3.68}, "lowest_mixture_of_other_formulas": [{"formula": "MnSiO3", "space_group": "P-1", "share_of_atoms": 0.625, "formation_energy_eV_per_atom": -2.711, "structure_is_from": "the Materials Project"}, {"formula": "SiO2", "space_group": "P3_221", "share_of_atoms": 0.375, "formation_energy_eV_per_atom": -3.12, "structure_is_from": "the Materials Project"}], "energy_above_that_mixture_meV_per_atom": 73}, "measured": ["Measured at an unlisted temperature: a = 6.332 Å, b = 8.161 Å, c = 6.583 Å and β = 114.46° (Arlt et al., American Mineralogist 83, 657, 1998; COD 9001951). That crystal was made under high pressure. The relaxed volume is 0.4% larger. In the measured cell, the relaxed fractional coordinates put every atom within 0.03 Å of its measured place."], "notes_on_the_results": {"notes": ["Through its 7 O, Mn shares edges with 2 Mn and 5 Si, and corners with 4 Si. Through its 6 O, Si1 shares edges with 4 Mn, and corners with 6 Si (Si–O–Si 129 to 144°). Through its 4 O, Si2 shares an edge with 1 Mn, and corners with 4 Mn and 4 Si (Si–O–Si 129 to 143°).", "The relaxed crystal is itself among the listed phases, one from the Materials Project, and the Materials Project or the COD lists a sample in its space group.", "Occupations of the d shells' natural orbitals, out of 1 for each spin, with U = 1.7 eV on Mn: Mn, majority 1.00 × 4, 0.99 and minority 0.08, 0.06, 0.05, 0.03, 0.02.", "The band gap is indirect, from the zone-boundary point k = (0, 0, 0.5) to Γ. The least direct gap lies at Γ. Here k is in the reciprocal axes of the conventional cell."]}, "run_times": {"relaxation_and_ground_state": ["The learned potential PET-OMat, first guess at the structure, which DFT may not use (16 atoms): 8 s on 4 vCPUs (AMD EPYC).", "r²SCAN+U single point, 8 runs (16 atoms, spin-polarised): from 10 s (63 k-points, light settings) to 14 s (96 k-points, light settings) on 4 vCPUs (AMD EPYC), summing to 98 s.", "r²SCAN+U single point, 10 runs (spin-polarised): from 6 s (32 atoms, 48 k-points, light settings) to 15 s (16 atoms, 294 k-points) on 16 vCPUs (AMD EPYC), summing to 1.7 min.", "r²SCAN+U relaxation (16 atoms, 63 k-points, spin-polarised, 7 steps): 8 s on 16 vCPUs (AMD EPYC).", "r²SCAN+U single point with band energies, 2 runs (16 atoms, 294 k-points, spin-polarised): 20 s (bands at 10 k-points) and 25 s (bands at 114 k-points) on 16 vCPUs (AMD EPYC).", "Together these used 48 vCPU-minutes."]}}